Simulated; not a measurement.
{"formula": "V6SnSb", "space_group": "Amm2", "property": "a calculation that gave no result", "of": {"calculation": "magnetocrystalline anisotropy", "settings": {"functional": "r2SCAN", "self-consistent": false}}, "method": {"name": "magnetocrystalline anisotropy, for the crystal as relaxed in r²SCAN", "program": "dft"}, "notes": ["The remaining notes are on the crystal's structure and ground state.", "r²SCAN can give a metal moments that are too large, or that the real one lacks, and can choose the wrong order."], "caution": "The crystal's structure or ground state is in some doubt; see the notes after the results.", "structure": {"cell": {"a": 4.558, "b": 5.526, "c": 9.859}, "sites": [["V", "2a", 0, 0, 0], ["V", "2b", 0.5, 0, 0.3239], ["V", "4d", 0, 0.2178, 0.2345], ["V", "4e", 0.5, 0.2187, 0.0898], ["Sn", "2a", 0, 0, 0.4955], ["Sb", "2b", 0.5, 0, 0.8293]], "relaxed_in": "r²SCAN", "starting_structure": "a calculated one from the Alexandria database"}, "ground_state": {"method": "r²SCAN", "program": "dft", "energy_above_hull_meV_per_atom": 74, "magnetic_order": "ferrimagnetic"}, "notes_on_the_results": {"notes": ["The anisotropy is not settled, since the spins' response to spin–orbit coupling comes out unstable. An unstable response may be the method's fault, or the calculated collinear order may be no minimum.", "The remaining notes are on the crystal's structure and ground state.", "Another structure of this formula, one from OQMD in space group Pm-3, lies 58 meV per atom below the crystal."]}, "run_times": {"this_calculation": ["r²SCAN single point with force-theorem magnetic anisotropy, stopped by an error, 3 runs (8 atoms, 392 k-points, spin-polarised): 83 s to 2.6 min each on 16 vCPUs (Intel Xeon), summing to 5.6 min."]}}